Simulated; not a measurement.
{"formula": "Li2Ca3PuO6", "space_group": "C2/m", "property": "magnetic ground state among collinear orders", "method": {"name": "r²SCAN", "program": "dft", "known_error": "On compounds of Ce, Yb and the actinides in our tests, it told rightly whether a magnet has a net moment or is an antiferromagnet in 29 of 41, and gave moments to 30 of 43 that have no magnetic order."}, "notes": ["The moments are spins alone, and a site's is that within a sphere whose radius is about 0.4 of its atom's shortest bond.", "The values with spin–orbit coupling rest on a further run, with no atom moved and the spins started along c. All the others leave it out. A small change in an actinide's spin doesn't show that the coupling matters little.", "A partly filled 5f shell has several states in r²SCAN, and a calculation can end in one that is up to 0.1 eV per atom above the lowest, with another gap and another ranking of the magnetic orders.", "The moments on plutonium are the spins alone, without the orbital moment, which opposes the spin and is usually as large or larger. The real moments on plutonium, and their order, may be quite different, or they may vanish.", "r²SCAN puts the filled 5f levels of plutonium too high and the empty ones too low, so the real gap may be much wider than r²SCAN's, as it was by 1.5 to 2 eV in our tests of three dioxides."], "caution": "Some of these results are doubtful; see the notes after them.", "values": {"magnetic_order": "antiferromagnetic", "kind_of_order_is_decided_in_this_method": true, "net_moment_μB_per_formula_unit": 0.0, "site_moments_μB": {"Pu": [3.55, -3.55]}, "with_spin_orbit": {"sizes_of_spin_moments_μB": {"Pu": 3.38}}, "without_it_on_the_same_k_points": {"sizes_of_spin_moments_μB": {"Pu": 3.55}}, "list_of_orders": [{"order": "the ground state's order (spins opposed in 3/4 of the Pu–Pu pairs at 5.73 Å and all at 6.67 Å)", "energy_meV_per_magnetic_atom": -0.9}, {"order": "spins opposed in 3/4 of the Pu–Pu pairs at 5.73 Å and none at 6.67 Å", "energy_meV_per_magnetic_atom": -0.9}, {"order": "spins opposed in 1/4 of the Pu–Pu pairs at 5.73 Å and all at 6.67 Å", "energy_meV_per_magnetic_atom": -0.4}, {"order": "spins opposed in half of the Pu–Pu pairs at 5.73 Å and all at 6.67 Å", "energy_meV_per_magnetic_atom": -0.1}, {"order": "parallel spins", "energy_meV_per_magnetic_atom": 0}]}, "structure": {"cell": {"a": 5.714, "b": 9.93, "c": 5.735, "beta": 108.74}, "sites": [["Li", "4g", 0, 0.1639, 0], ["Ca", "2c", 0, 0, 0.5], ["Ca", "4h", 0, 0.3251, 0.5], ["Pu", "2b", 0, 0.5, 0], ["O", "4i", 0.2668, 0, 0.2467], ["O", "8j", 0.2434, 0.3415, 0.2459]], "relaxed_in": "r²SCAN", "starting_structure": "a calculated one from the Alexandria database"}, "ground_state": {"method": "r²SCAN", "program": "dft", "energy_above_hull_meV_per_atom": 65}, "notes_on_the_results": {"notes": ["By their coarse meshes of k-points, the list's energies can be several meV off.", "Spins are opposed in 3/4 of the Pu–Pu pairs at 5.73 Å and in all at 6.67 Å.", "This is the lowest state found from six collinear starts. The list's distances and energies, per Pu, are from rougher runs with fewer k-points, on the structure relaxed from parallel spins. With the full k-points, and relaxed only where that promised a gain, this state lies 1.0 meV per Pu below parallel spins. Relaxing this order promised next to no gain, so its structure is the one to which the parallel start relaxed. The list leaves out further states, from +0.3 up."]}}